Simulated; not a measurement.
{"formula": "Li2LaNpF8", "space_group": "I-4", "property": "magnetic ground state among collinear orders", "method": {"name": "r²SCAN+U (U = 1 eV on Np)", "program": "dft", "known_error": "Our tests don't give its error for the magnetic order of a compound of Np or Pu, and it can choose the wrong order, or give one to a crystal that really has none."}, "notes": ["The moments are spins alone, and a site's is that within a sphere whose radius is about 0.4 of its atom's shortest bond.", "The values with spin–orbit coupling rest on a further run, with no atom moved and the spins started along c. All the others leave it out. A small change in an actinide's spin doesn't show that the coupling matters little.", "The moments on neptunium are the spins alone, without the orbital moment, which opposes the spin and is usually as large or larger. The real moments on neptunium, and their order, may be quite different, or they may vanish.", "With spin–orbit coupling a gap in r²SCAN+U is usually too narrow, so it needn't be nearer the real one than the gap without."], "caution": "Some of these results are doubtful; see the notes after them.", "values": {"magnetic_order": "ferromagnetic", "kind_of_order_is_decided_in_this_method": false, "net_moment_μB_per_formula_unit": 4.0, "magnetisation_T": 0.29, "site_moments_μB": {"Np": 3.5}, "with_spin_orbit": {"sizes_of_spin_moments_μB": {"Np": 3.38}, "net_spin_moment_μB_per_formula_unit": 3.88}, "without_it_on_the_same_k_points": {"sizes_of_spin_moments_μB": {"Np": 3.5}, "net_spin_moment_μB_per_formula_unit": 4.0}, "list_of_orders": [{"order": "parallel spins", "energy_meV_per_magnetic_atom": 0}, {"order": "spins opposed in all of the Np–Np pairs at 5.28 Å, none at 5.33 Å and half at 6.90 Å", "energy_meV_per_magnetic_atom": 0.0}, {"order": "spins opposed in none of the Np–Np pairs at 5.28 Å, none at 5.33 Å and all at 6.90 Å", "energy_meV_per_magnetic_atom": 0.1}, {"order": "spins opposed in all of the Np–Np pairs at 5.28 Å, all at 5.33 Å and half at 6.90 Å", "energy_meV_per_magnetic_atom": 0.1}]}, "structure": {"cell": {"a": 5.303, "c": 11.589}, "sites": [["Li", "2a", 0, 0, 0], ["Li", "2c", 0, 0.5, 0.25], ["La", "2b", 0, 0, 0.5], ["Np", "2d", 0, 0.5, 0.75], ["F", "8g", 0.1508, 0.2716, 0.9194], ["F", "8g", 0.1535, 0.7721, 0.3297]], "relaxed_in": "r²SCAN+U (U = 1 eV on Np)", "starting_structure": "a calculated one from the Alexandria database"}, "ground_state": {"method": "r²SCAN+U", "program": "dft", "energy_above_hull_meV_per_atom": 49}, "notes_on_the_results": {"notes": ["By their coarse meshes of k-points, the list's energies can be several meV off.", "The lowest orders that were compared lie within 1 meV per magnetic atom of each other, so in this method the crystal would order only below about 10 K, if at all, unless other pairs of spins couple more strongly.", "The magnetic order is undecided, since the lowest states are too close to rank with confidence. One of them has opposed spins and no net moment, and the values are for another.", "This is the lowest state found from six collinear starts. The list's distances and energies, per Np, are from rougher runs with fewer k-points, on the structure relaxed from parallel spins. With the full k-points, and relaxed only where that promised a gain, the best other state lies within 0.1 meV per Np of it. The list leaves out further states, from +0.1 up.", "An order of the f orbitals strains the crystal by up to 0.6% and shifts atoms by up to 0.02 Å, which is averaged out in the structure that is given.", "The electrons with a U may settle in several states, and this is the lowest that a search found in this cell. The orbitals with a U have less symmetry than the starting structure, and the atoms were free to follow. A run that starts from free atoms' orbitals, with high parallel spins, ends instead in another insulating state. That lies 12 meV per atom above the lowest state that a search of the orbitals finds, with both on a starting guess that a learned potential had relaxed and DFT hadn't."]}}